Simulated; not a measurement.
{"material": "amorphous La₅₅Al₄₅ oxynitride with 40% N", "family": "amorphous high-κ oxides", "design": {"base": "La", "second": "Al", "second_percent": 45, "third": null, "third_percent": 0, "fourth": null, "fourth_percent": 0, "nitrogen": 40}, "nominal_atomic_percent": {"Al": 20.0, "La": 24.44, "N": 22.22, "O": 33.33}, "method": "One cell of this glass, which learned potentials quenched from the melt and DFT then relaxed. One cell's values scatter about the glass's. Springs kept the hot anions from pairing. So fast a quench leaves more disorder than a real glass has, and the composition may really crystallise or unmix. VASP then calculated the cells in r²SCAN+rVV10 at one k-point, without spin. A cell counts as relaxed if no force is over 0.15 eV/Å. A learned potential proposes how the ions follow a strain or a field, and directions in which it slides are pinned. That can leave one cell's modulus a fifth too high. The moduli are Voigt's averages, an upper bound. Neighbours are counted within 1.32 times the cation's usual distance to its three nearest anions, and their means are over the cations. The mean bond length averages each kind of bond's median. The formation energy is from the elements' crystals and molecules, whose runs had their own cutoff and k-meshes, with no correction. The electrons' responses are plain r²SCAN's. The spectrum is of independent electrons on a finer mesh, with the empty bands raised by HSE06's shift. Tauc's line is fitted where α is 30,000 to 200,000 per cm, and no gap is given where it ends well below the cells' lowest transitions. The index is at 633 nm, from ε∞ in a finite field, with that spectrum's dispersion.", "check_against_measurements": {"summary": "Against measurements on dense films and bulk glasses of oxides and oxynitrides, this method's mean error, and its root-mean-square error in a change, were: density 1% low and 5% (45 cases); Young's modulus 18% low and 21% (29 cases); index 1% high and 3% (34 cases); dielectric constant κ 3% low and 37% (76 cases); Tauc gap 13% low and 23% (31 cases, and 1 with no value). Over amorphous materials of all sorts, they were 1% high and 2% for 50 bond lengths, and 1% high and 13% for 53 coordination numbers. No formation energy or thermal conductivity was compared.", "properties": {"density": {"bar": "met", "least_change_taken_as_resolved": "12%"}, "Young's modulus": {"bar": "missed, with an error in a change of 21% (23% among films), against a bar of 11% and 64% for predicting no change", "least_change_taken_as_resolved": "26%"}, "refractive index": {"bar": "missed, with an error in a change of 4.1% among films, against a bar of 3.5% and 19% for predicting no change", "least_change_taken_as_resolved": "7%"}, "dielectric constant κ": {"bar": "missed, with an error in a change of 37% (45% among films), against a bar of 15% and 90% for predicting no change", "least_change_taken_as_resolved": "57%"}, "Tauc gap": {"bar": "missed, with an error in a change of 23%, against a bar of 9% and 39% for predicting no change", "least_change_taken_as_resolved": "26%"}, "mean bond length": {"bar": "missed, with an error in a change of 2.7% among films, against a bar of 2% and 22% for predicting no change", "least_change_taken_as_resolved": "4%"}, "mean coordination number": {"bar": "missed, with an error in a change of 13% (15% among films), against a bar of 10% and 69% for predicting no change", "least_change_taken_as_resolved": "17%"}}}, "known_limit": "In the comparison with measurements, five of nine films with much La or Zr had a calculated κ of 1.6 to 1.8 times the measured one, though two of LaLuO₃ had a third too little. So a rise in κ that comes from adding either may not be real.", "atoms_in_the_cell": {"Al": 20, "La": 24, "N": 22, "O": 33}, "density_g_per_cm3": 5.292, "youngs_modulus_gpa": 108.524, "mean_coordination": 5.227, "mean_bond_length_angstrom": 2.275, "formation_energy_ev_per_atom": -2.633, "bulk_modulus_gpa": 98.296, "shear_modulus_gpa": 41.233, "failures": [], "structure_from_the_learned_potential": {"cubic_cell_side_angstrom": 11.42, "positions_angstrom": {"Al": [[11.063, 1.587, 0.531], [10.16, 6.795, 5.306], [1.482, 4.269, 0.592], [8.776, 1.192, 10.008], [7.998, 10.944, 7.746], [2.283, 5.219, 5.173], [4.184, 3.923, 3.291], [7.333, 9.742, 10.397], [4.723, 2.93, 5.557], [0.254, 4.836, 6.905], [2.56, 6.282, 2.202], [4.216, 0.152, 3.818], [5.781, 10.88, 1.892], [8.437, 0.196, 1.37], [0.503, 7.524, 3.413], [9.175, 5.995, 2.448], [8.006, 6.191, 10.897], [2.715, 9.919, 8.815], [11.335, 6.736, 0.365], [11.092, 9.692, 6.926]], "La": [[10.636, 4.123, 10.037], [4.883, 7.982, 10.652], [2.18, 9.361, 1.237], [10.931, 11.114, 3.54], [11.141, 10.496, 10.072], [4.328, 4.614, 11.067], [7.158, 3.365, 1.373], [7.416, 8.935, 4.647], [7.199, 5.081, 4.955], [1.963, 1.548, 5.426], [5.544, 0.961, 10.674], [9.009, 8.636, 1.016], [5.628, 6.856, 2.576], [10.284, 1.583, 7.037], [1.61, 7.008, 8.975], [6.918, 3.448, 8.324], [7.379, 1.244, 4.439], [2.664, 2.267, 8.823], [8.846, 6.881, 8.026], [2.167, 8.946, 5.486], [4.859, 11.085, 7.074], [2.622, 1.778, 1.601], [10.865, 3.494, 3.411], [4.695, 6.58, 6.844]], "N": [[6.025, 9.863, 0.371], [9.549, 6.154, 0.626], [0.988, 9.288, 3.293], [5.829, 4.588, 2.889], [10.577, 1.555, 10.131], [7.827, 7.943, 10.309], [10.514, 6.424, 3.567], [3.284, 10.971, 5.241], [6.532, 2.917, 5.854], [2.782, 4.461, 2.025], [3.72, 7.357, 1.258], [3.58, 0.126, 9.083], [4.101, 2.057, 3.889], [8.301, 1.273, 8.191], [1.001, 5.611, 10.854], [6.869, 0.979, 1.832], [11.194, 8.194, 5.878], [5.673, 7.467, 4.919], [8.66, 10.938, 11.007], [3.98, 4.594, 5.124], [0.101, 3.253, 1.09], [0.989, 9.659, 8.229]], "O": [[8.477, 7.209, 5.729], [0.988, 4.015, 5.213], [2.103, 6.629, 4.006], [3.924, 11.157, 2.044], [8.472, 5.102, 9.546], [4.813, 2.553, 0.666], [8.757, 10.319, 2.653], [7.938, 7.297, 2.671], [5.809, 10.695, 3.706], [11.046, 5.848, 8.389], [4.879, 3.025, 9.336], [1.0, 7.004, 1.748], [11.178, 8.471, 11.337], [9.585, 10.126, 7.814], [2.741, 8.939, 10.309], [7.529, 2.335, 10.581], [6.752, 5.651, 7.34], [8.66, 4.38, 3.0], [3.843, 2.011, 6.797], [9.806, 1.232, 1.752], [2.389, 3.147, 10.921], [0.425, 3.251, 7.783], [6.719, 10.298, 8.822], [1.866, 5.872, 6.792], [1.021, 1.505, 3.385], [0.096, 11.206, 5.948], [3.945, 6.261, 9.283], [3.731, 8.962, 7.587], [7.272, 10.853, 6.132], [6.456, 5.634, 0.13], [10.085, 5.161, 6.113], [0.842, 0.183, 0.662], [9.649, 1.742, 4.81]]}}, "structure_relaxed_by_dft": {"cubic_cell_side_angstrom": 11.39, "positions_angstrom": {"Al": [[11.027, 1.55, 0.531], [10.104, 6.729, 5.264], [1.456, 4.238, 0.64], [8.793, 1.158, 9.958], [8.044, 10.837, 7.688], [2.264, 5.209, 5.174], [4.128, 3.926, 3.305], [7.31, 9.717, 10.358], [4.738, 2.917, 5.544], [0.264, 4.876, 6.931], [2.482, 6.285, 2.224], [4.209, 0.148, 3.804], [5.758, 10.846, 1.864], [8.416, 0.187, 1.357], [0.448, 7.583, 3.558], [9.148, 5.958, 2.433], [7.985, 6.162, 10.869], [2.717, 9.898, 8.742], [11.323, 6.717, 0.412], [11.06, 9.602, 6.81]], "La": [[10.619, 4.113, 10.047], [4.856, 7.965, 10.613], [2.136, 9.335, 1.218], [10.913, 11.073, 3.554], [11.164, 10.457, 9.981], [4.273, 4.636, 11.106], [7.103, 3.351, 1.379], [7.395, 8.918, 4.601], [7.145, 5.099, 4.94], [1.977, 1.547, 5.448], [5.517, 0.974, 10.653], [9.021, 8.612, 0.99], [5.588, 6.87, 2.553], [10.255, 1.727, 6.95], [1.606, 7.014, 9.016], [6.912, 3.454, 8.306], [7.372, 1.245, 4.389], [2.671, 2.321, 8.812], [8.811, 6.897, 8.02], [2.296, 8.9, 5.457], [4.892, 11.106, 7.063], [2.606, 1.753, 1.617], [10.833, 3.488, 3.396], [4.653, 6.543, 6.865]], "N": [[5.986, 9.862, 0.329], [9.53, 6.131, 0.614], [1.074, 9.329, 3.295], [5.752, 4.604, 2.853], [10.588, 1.539, 10.104], [7.779, 7.914, 10.273], [10.506, 6.319, 3.547], [3.301, 10.959, 5.257], [6.554, 2.912, 5.823], [2.7, 4.444, 2.084], [3.685, 7.275, 1.22], [3.513, 0.155, 9.042], [4.1, 2.046, 3.891], [8.39, 1.191, 8.135], [1.036, 5.597, 10.891], [6.835, 0.967, 1.786], [11.194, 8.194, 5.588], [5.615, 7.463, 4.91], [8.665, 10.882, 10.972], [3.958, 4.56, 5.142], [0.064, 3.227, 1.088], [1.007, 9.548, 8.099]], "O": [[8.456, 7.199, 5.719], [0.963, 4.009, 5.265], [2.097, 6.619, 4.028], [3.906, 11.119, 2.032], [8.458, 5.072, 9.524], [4.778, 2.544, 0.685], [8.725, 10.283, 2.64], [7.924, 7.265, 2.666], [5.793, 10.662, 3.674], [11.014, 5.899, 8.396], [4.896, 3.064, 9.331], [0.947, 7.078, 1.818], [11.184, 8.431, 11.237], [9.51, 9.799, 7.74], [2.708, 8.951, 10.25], [7.553, 2.315, 10.515], [6.716, 5.633, 7.338], [8.598, 4.35, 2.989], [3.902, 2.002, 6.8], [9.773, 1.219, 1.751], [2.362, 3.119, 10.934], [0.454, 3.318, 7.848], [6.726, 10.308, 8.79], [1.858, 5.909, 6.784], [1.022, 1.511, 3.423], [0.008, 11.215, 5.977], [3.906, 6.247, 9.257], [3.793, 8.949, 7.59], [7.279, 10.815, 6.091], [6.441, 5.593, 0.124], [10.045, 5.148, 6.156], [0.823, 0.148, 0.692], [9.614, 1.768, 4.735]]}}, "run_times": ["melt and quench on the learned potential PET-MAD-S 1.6 (with VASP's single points, to correct its pressure), 6 runs (99 atoms): 5,556 to 8,285 s each on 4 vCPUs (AMD EPYC).", "r²SCAN+rVV10 relaxation in VASP, 6 runs (99 atoms): 532 to 1,629 s each on 16 vCPUs (AMD EPYC).", "r²SCAN response to a field in VASP, 4 runs (99 atoms): 2,851 to 3,689 s each on 16 vCPUs (AMD EPYC).", "r²SCAN+rVV10 force constants in VASP, 4 runs (99 atoms): 810 to 1,545 s each on 16 vCPUs (AMD EPYC).", "r²SCAN+rVV10 elastic constants in VASP, 6 runs (99 atoms): 1,373 to 2,119 s each on 16 vCPUs (AMD EPYC, Intel Xeon).", "HSE06 levels in VASP, 4 runs (99 atoms): 320 to 475 s each on 16 vCPUs (AMD EPYC).", "r²SCAN optical spectrum in VASP, 4 runs (99 atoms): 683 to 1,779 s each on 16 vCPUs (AMD EPYC, Intel Xeon)."]}